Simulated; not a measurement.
{"formula": "NbSiO4", "space_group": "I4_1/amd", "property": "refractive index and optical absorption", "method": {"name": "r²SCAN by independent particles, moved to HSE06's gap, without excitons, local fields, phonons or spin–orbit coupling", "program": "dft", "known_error": "We have no test on magnets, and in our tests on 54 other crystals with direct gaps over 1.2 eV, it missed the refractive index measured below the gap by 3% on average."}, "notes": ["The onsets share the error of HSE06's gap. In our one test on a magnet of a 4d or 5d metal HSE06's gap was about 2 eV wider than the measured one, and in 44 magnetic insulators of 3d metals it missed by 0.7 eV on average.", "Coordinates of k are in the reciprocal axes of the conventional cell.", "The remaining notes are on the crystal's structure and ground state.", "r²SCAN can choose the wrong magnetic order, or give one to a crystal that really has none."], "caution": "Some of these results are doubtful; see the notes after them.", "structure": {"origin_choice": 2, "cell": {"a": 6.612, "c": 5.861}, "sites": [["Nb", "4a", 0, 0.75, 0.125], ["Si", "4b", 0, 0.25, 0.375], ["O", "16h", 0, 0.0702, 0.1876]], "relaxed_in": "r²SCAN", "starting_structure": "a calculated one from the Alexandria database"}, "values": {"refractive_index_at_long_wavelengths": 2.02, "electronic_permittivity": 4.09, "refractive_index_at_589_nm": 2.1, "refractive_index_at_589_nm_by_polarisation": {"across c": 2.07, "along c": 2.18}, "birefringence_at_long_wavelengths": 0.119, "birefringence_at_589_nm": 0.11, "abbe_number": null, "onset_of_direct_absorption_at_1_per_μm_eV": 2.62, "onset_above_band_gap_eV": 0.37, "onset_of_direct_absorption_at_10_per_μm_eV": 2.85, "direct_absorption_at_589_nm_per_μm": 0, "efficiency_of_an_ideal_solar_cell_0.5_μm_thick_by_direct_absorption_percent": 8.4}, "ground_state": {"method": "r²SCAN", "program": "dft", "energy_above_hull_meV_per_atom": 101, "magnetic_order": "antiferromagnetic"}, "notes_on_the_results": {"notes": ["Every transition is moved up by 1.37 eV, which makes the least direct gap 2.58 eV, as in HSE06. The band gap in HSE06 is 2.25 eV, and without phonons nothing is absorbed between the two.", "The transition across r²SCAN's least direct gap, at the zone-boundary point k = (1, 0, 0), is weak: its Kane energy 2|p|²/m is 0.05 eV, as a mean over polarisations (0.08 across c and 0.00 along c). That is summed over the 3 transitions within about 0.03 eV of the lowest. No transition at that point up to 3.0 eV higher has a mean Kane energy of 1 eV.", "Some polarisation reaches 1 per μm at 2.60 eV, and at 2.69 eV all of them do, a spread of 0.09 eV. By axis, it is first reached at 2.60 eV across c and 2.69 eV along c.", "Up to 10 eV, the mean ε₂, smoothed, has peaks of 1.4 at 2.9 eV, 1.2 at 3.7 eV, 0.43 at 4.6 eV and 6.1 at 8.7 eV.", "The mean index rises by 0.1352 from 656 to 486 nm, for an Abbe number of 8.2, which doesn't count, since the crystal absorbs at or near those wavelengths.", "Sunlight (AM1.5G) offers 9.8 mA/cm² above the band gap of 2.25 eV, of which a film 500 nm thick on a mirror, with no reflection at its front, absorbs 4.7 by direct transitions. With only the radiative loss of a perfect absorber with that gap, a film's efficiency would be 8.4%. With so indirect a gap a real film also absorbs with a phonon's help, as silicon does, and could be far more efficient. That is as uncertain as the absorption near the edge.", "The shift exceeds the gap that it corrects, so the strength of the absorption near the edge is uncertain. Where that absorption is strong, the index is uncertain too, even at long wavelengths. In a magnet one shift for all transitions is crude, and those within an ion's own shell, which colour many such crystals, are missing.", "The remaining notes are on the crystal's structure and ground state.", "Without a U, the gap in r²SCAN of a compound with moments on an open d shell can be several times too narrow."]}, "run_times": {"this_property": ["HSE06 single point with band energies (12 atoms, 4×4×4 k-mesh, bands at 1 k-point, spin-polarised): 33 s on 16 vCPUs (AMD EPYC).", "r²SCAN single point with independent-particle optics, 2 runs (12 atoms, 7×7×7 k-mesh, spin-polarised): 37 s (1 k-point for the optics, 26 empty bands) and 5.1 min (41 empty bands) on 4 vCPUs (AMD EPYC).", "Together these used 32 vCPU-minutes."]}}